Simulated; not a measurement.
{"formula": "Sc2MgPd4In", "space_group": "P4/mmm", "property": "relaxed structure and formation energy", "method": {"name": "r²SCAN", "program": "dft", "known_error": "On alloys and other crystals with few anions or none in our tests, it missed measured formation enthalpies by 0.05 eV per atom and volumes by 1.5% on average. Its competing phases and elements may have used any of our builds. Put on one zero, their energies agreed within 0.13 meV per atom in nine of ten, but about one magnetic run in fifty ended in another state."}, "notes": ["A learned potential took the relaxation's first steps, and DFT finished it. No distortion of lower symmetry was looked for, except any that an order of spins or orbitals brings, so the crystal may be unstable against one.", "The hull is built from a list of measured and predicted phases of these elements, in the same method. Most of those were relaxed by a learned potential and then loosely by DFT, which in a few left the potential's cell as it was.", "In our tests the cohesive energies of 22 transition metals missed by 0.4 eV per atom on average, and a compound carries its elements' errors in proportion.", "The states at the Fermi level are averaged over about 0.1 eV.", "A label such as Sc1 counts that element's sites, in the structure's order.", "Our list of phases has no other structure of this formula, so none was compared."], "structure": {"cell": {"a": 4.601, "c": 6.478}, "sites": [["Sc", "1a", 0, 0, 0], ["Sc", "1d", 0.5, 0.5, 0.5], ["Mg", "1b", 0, 0, 0.5], ["Pd", "4i", 0, 0.5, 0.2549], ["In", "1c", 0.5, 0.5, 0]], "relaxed_in": "r²SCAN", "before_relaxation": {"source": "a calculated one from the Open Quantum Materials Database", "space_group": "P4/mmm", "cell": {"a": 4.613, "c": 6.524}, "sites": [["Sc", "1a", 0, 0, 0], ["Sc", "1d", 0.5, 0.5, 0.5], ["Mg", "1b", 0, 0, 0.5], ["Pd", "4i", 0, 0.5, 0.2552], ["In", "1c", 0.5, 0.5, 0]]}}, "values": {"formation_energy_eV_per_atom": -0.852, "energy_above_hull_meV_per_atom": 4, "cohesive_energy_eV_per_atom": 4.42, "band_gap_eV": 0.0, "states_at_fermi_level_per_eV_per_atom": 0.53, "unenhanced_sommerfeld_coefficient_mJ_per_K2_per_mol_of_atoms": 1.25, "density_g_per_cm3": 7.93, "volume_Å3_per_atom": 17.14, "magnetic_order": "none", "dimensions_of_bonding": 3, "is_polar": false, "nearest_neighbours_Å": {"Mg–Pd": 2.8, "Sc–Pd": 2.8, "Pd–In": 2.83}, "neighbours": {"Sc1": "8 Pd at 2.83 Å, 2 Mg at 3.24 Å and 4 In at 3.25 Å", "Sc2": "8 Pd at 2.80 Å, 2 In at 3.24 Å and 4 Mg at 3.25 Å", "Mg": "8 Pd at 2.80 Å and 6 Sc (2 at 3.24 and 4 at 3.25 Å)", "Pd": "4 Sc (2 at 2.80 and 2 at 2.83 Å), 2 Mg at 2.80 Å, 2 In at 2.83 Å and 6 Pd (1 at 3.18, 4 at 3.25 and 1 at 3.30 Å)", "In": "8 Pd at 2.83 Å and 6 Sc (2 at 3.24 and 4 at 3.25 Å)"}, "lowest_mixture_of_other_formulas": [{"formula": "ScPd2In", "space_group": "Fm-3m", "share_of_atoms": 0.5, "formation_energy_eV_per_atom": -0.882, "structure_is_from": "the Materials Project"}, {"formula": "ScMgPd2", "space_group": "Fm-3m", "share_of_atoms": 0.5, "formation_energy_eV_per_atom": -0.831, "structure_is_from": "the Materials Project"}], "energy_above_that_mixture_meV_per_atom": 4}, "notes_on_the_results": {"notes": ["The formation energy is relative to hcp Sc (ferromagnetic in r²SCAN, unlike the real metal; the moments lower that metal by about 40 meV per Sc atom), hcp Mg, fcc Pd (ferromagnetic in r²SCAN, unlike the real metal; the moments lower that metal by about 10 meV per Pd atom) and tetragonal In.", "No lower state came from starting with parallel or opposed spins."]}, "run_times": {"relaxation_and_ground_state": ["The learned potential PET-MAD, first guess at the structure, which DFT may not use (8 atoms): 22 s on 4 vCPUs (Intel Xeon).", "r²SCAN single point, 9 runs: from 6 s (8 atoms, 256 k-points, light settings) to 37 s (16 atoms, 128 k-points, spin-polarised, light settings) on 4 vCPUs (AMD EPYC), summing to 2.2 min.", "r²SCAN single point, 2 runs (16 atoms, 128 k-points, spin-polarised, light settings): 10 to 17 s each on 16 vCPUs (AMD EPYC).", "r²SCAN relaxation (8 atoms, 256 k-points, 8 steps): 21 s on 4 vCPUs (AMD EPYC).", "r²SCAN relaxation (8 atoms, 640 k-points, 4 steps): 12 s on 16 vCPUs (AMD EPYC).", "r²SCAN single point with band energies (8 atoms, 360 k-points, bands at 157 k-points): 16 s on 4 vCPUs (AMD EPYC).", "Together these used 23 vCPU-minutes."]}}